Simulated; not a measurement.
{"formula": "HfPtCuGa", "space_group": "F-43m", "property": "optical response and colour of a metal", "method": {"name": "r²SCAN", "program": "dft", "known_error": "In our tests on 21 metals, its reflectance near 633 nm missed the measured one by 4 percentage points in the median, but by 19 to 28 in copper, TiN and AuAl₂, and in an earlier test by 38 in VN."}, "notes": ["The spectrum is that of independent particles, without local fields or spin–orbit coupling. The free electrons' damping isn't calculated, but taken as 0.1 eV. The transitions between bands are smeared by 0.1 eV, and their lifetimes, which would smooth peaks and dips, are left out.", "A reflectance is a flat surface's at normal incidence, and the colour is that of its mirror reflection in daylight. They and ε are means over polarisations. The film is free-standing and has that mean ε, and the sunlight is AM1.5G. The sphere is far smaller than the wavelength, and a value for a range is a mean over photon energy. The dip is the lowest clear local minimum from 390 to 750 nm, and its place is only rough.", "r²SCAN puts the filled d bands of Cu too high, so any transitions from them begin too low, in a true metal by some tenths of an eV.", "The lowest plasmon is taken as the first energy at which ε₁ rises through zero with an ε₂ under 2, or under 5 if that zero is sharp. The strongest peak of energy loss can lie far higher. Over 8 eV ε₁ often grazes zero, so the plasmon can be many eV wide, and another zero could have counted. Its energy hasn't been tested against measurement."], "structure": {"cell": {"a": 6.294}, "sites": [["Hf", "4a", 0, 0, 0], ["Pt", "4c", 0.25, 0.25, 0.25], ["Cu", "4d", 0.75, 0.75, 0.75], ["Ga", "4b", 0.5, 0.5, 0.5]], "relaxed_in": "r²SCAN", "starting_structure": "a calculated one from the Alexandria database"}, "values": {"unscreened_plasma_energy_of_free_electrons_eV": 3.31, "lowest_plasmon_eV": 14.4, "interband_onset_eV": 0.94, "reflectance_percent": {"450 nm": 43, "550 nm": 47, "633 nm": 64, "650 nm": 64}, "permittivity_at_633_nm": {"ε1": -7.2, "ε2": 27}, "dip_in_reflectance": {"wavelength_nm": 410, "reflectance_percent": 40}, "interband_ε2": {"0.5 eV": 0.05, "0.75 eV": 0.06, "1 eV": 3.7, "1.25 eV": 33, "1.5 eV": 40, "2 eV": 23, "3 eV": 12, "5 eV": 13}, "plasmonic_quality_−ε1/ε2_at_633_nm": 0.26, "colour_CIELAB": {"L*": 76, "a*": 7, "b*": 7, "C*": 10}, "sunlight_absorbed_by_an_opaque_piece_percent": 47, "daylight_through_a_10_nm_film_percent": 26, "absorption_of_a_small_sphere_in_water_um2_per_um3": {"400 to 700 nm": 14, "700 to 1350 nm": 2.2}, "mean_interband_ε2_from_800_to_2500_nm": 16}, "ground_state": {"method": "r²SCAN", "program": "dft", "energy_above_hull_meV_per_atom": 117, "magnetic_order": "none"}, "notes_on_the_results": {"notes": ["The mean ε₁ first rises through zero at 0.59 eV, but with an ε₂ of 5.3 that is too damped to count as a plasmon. The lowest zero that is sharp, or has little loss, is the plasmon at 14.40 eV.", "Up to 8 eV, the mean ε₂ of the transitions between bands has local peaks of 44 at 1.4 eV, 16 at 3.3 eV and 15 at 5.6 eV. It first reaches 1 at 0.94 eV. A clear window, in which it stays under 1 just above the plasmon, is looked for only where the plasmon lies under 5 eV.", "Between 0.5 and 5 eV, a small sphere of it in water absorbs with its most prominent peak at 0.57 eV, where its cross-section for each volume is 10 μm² per μm³ and ε is −2.2 + 5.8i. By 5 eV that cross-section has risen further, to 35. The sphere's plasmon needs ε₁ near −3.5 and a small ε₂."]}, "run_times": {"this_property": ["r²SCAN single point with independent-particle optics (4 atoms, 1,024 k-points, 69 bands, k·p interpolation between the k-points): 35 s on 4 vCPUs (Intel Xeon)."]}}